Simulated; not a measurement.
{"formula": "Ac2MnNpO8", "space_group": "P-1", "property": "band gap", "method": {"name": "HSE06, without phonons or spin–orbit coupling, but for the values that name the coupling", "program": "dft", "known_error": "In our tests on 44 magnetic insulators of 3d metals, HSE06 missed the measured gap, mostly an edge of absorption, by 0.7 eV on average, and was usually too wide."}, "notes": ["Whether the gap is direct is judged in the zone of the magnetic cell, which is twice as large as the crystal's primitive cell and folds its bands.", "That is with the moments along c, and is only an estimate, since a magnet's band edges may be other states in the two methods.", "The remaining notes are on the crystal's structure and ground state.", "r²SCAN can choose the wrong magnetic order, or give one to a crystal that really has none."], "values": {"band_gap_eV": 2.41, "gap_type": "indirect, but nearly direct", "least_direct_gap_eV": 2.43, "band_gap_with_spin_orbit_eV": 2.33}, "structure": {"cell": {"a": 4.46, "b": 5.452, "c": 7.774, "alpha": 80.67, "beta": 85.86, "gamma": 81.06}, "sites": [["Mn", "1a", 0, 0, 0], ["Ac", "2i", 0.4568, 0.4403, 0.7658], ["Np", "1b", 0, 0, 0.5], ["O", "2i", 0.0261, 0.1608, 0.7585], ["O", "2i", 0.095, 0.2807, 0.3385], ["O", "2i", 0.3227, 0.7531, 0.9607], ["O", "2i", 0.3941, 0.7909, 0.4918]], "relaxed_in": "r²SCAN", "starting_structure": "a calculated one from the Alexandria database"}, "ground_state": {"method": "r²SCAN", "program": "dft", "energy_above_hull_meV_per_atom": 150, "band_gap_eV": 0.62, "band_gap_with_spin_orbit_eV": 0.54, "magnetic_order": "antiferromagnetic"}, "notes_on_the_results": {"notes": ["The gap with spin–orbit coupling is HSE06's, less the 0.08 eV that the coupling takes from the gap in r²SCAN on this structure.", "The coupling changes the ground state's gap by at most a third, and on average narrows its direct gaps by under a third of the least one, so the bands are taken not to be inverted by it."]}, "run_times": {"this_property": ["HSE06 single point with band energies (24 atoms, 12 k-points, bands at 8 k-points, spin-polarised): 8.5 min on 32 vCPUs (Intel Xeon)."]}}